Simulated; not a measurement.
{"formula": "PdBiSb", "space_group": "F-43m", "property": "relaxed structure and formation energy", "method": {"name": "r²SCAN+rVV10", "program": "dft"}, "notes": ["A learned potential took the relaxation's first steps, and DFT finished it. No distortion of lower symmetry was looked for, except any that an order of spins or orbitals brings, so the crystal may be unstable against one.", "The values with spin–orbit coupling rest on a further run, with no atom moved. All the others leave it out. In our tests on four compounds of Pb, formation energies lay 0.12 eV per atom below measured enthalpies on average without the coupling, and 0.03 below with it.", "The hull is built from a list of measured and predicted phases of these elements, in the same method. Most of those were relaxed by a learned potential and then loosely by DFT, which in a few left the potential's cell as it was.", "In our tests the cohesive energies of 22 transition metals missed by 0.4 eV per atom on average, and a compound carries its elements' errors in proportion.", "Without spin–orbit coupling, which lowers free atoms of Tl, Pb, Bi and Po, the cohesive energy is too high.", "The states at the Fermi level are averaged over about 0.1 eV."], "values": {"formation_energy_eV_per_atom": -0.233, "energy_above_hull_meV_per_atom": 57, "cohesive_energy_eV_per_atom": 3.5, "band_gap_eV": 0.0, "states_at_fermi_level_per_eV_per_atom": 0.27, "unenhanced_sommerfeld_coefficient_mJ_per_K2_per_mol_of_atoms": 0.64, "density_g_per_cm3": 9.79, "volume_Å3_per_atom": 24.71, "magnetic_order": "none", "formation_energy_with_spin_orbit_eV_per_atom": -0.189, "band_gap_with_spin_orbit_eV": 0.0, "states_at_fermi_level_with_spin_orbit_per_eV_per_atom": 0.28, "dimensions_of_bonding": 3, "is_polar": false, "nearest_neighbours_Å": {"Pd–Bi": 2.89, "Pd–Sb": 2.89}, "neighbours": {"Pd": "4 Bi at 2.89 Å and 4 Sb at 2.89 Å", "Bi": "4 Pd at 2.89 Å and 6 Sb at 3.33 Å", "Sb": "4 Pd at 2.89 Å and 6 Bi at 3.33 Å"}, "lowest_mixture_of_other_formulas": [{"formula": "PdSb", "space_group": "P6_3/mmc", "share_of_atoms": 0.667, "formation_energy_eV_per_atom": -0.434, "structure_is_from": "the Materials Project"}, {"formula": "Bi", "share_of_atoms": 0.333}], "energy_above_that_mixture_meV_per_atom": 57}, "structure": {"cell": {"a": 6.668}, "sites": [["Pd", "4a", 0, 0, 0], ["Bi", "4c", 0.25, 0.25, 0.25], ["Sb", "4d", 0.75, 0.75, 0.75]], "relaxed_in": "r²SCAN+rVV10", "before_relaxation": {"source": "a calculated one from the Alexandria database", "space_group": "F-43m", "cell": {"a": 6.745}, "sites": [["Pd", "4a", 0, 0, 0], ["Bi", "4c", 0.25, 0.25, 0.25], ["Sb", "4d", 0.75, 0.75, 0.75]]}}, "notes_on_the_results": {"notes": ["The formation energy is relative to fcc Pd (ferromagnetic in r²SCAN+rVV10, unlike the real metal; the moments lower that metal by about 10 meV per Pd atom), rhombohedral Bi and rhombohedral Sb.", "Another structure of this formula, one built by analogy with a form of PtBiSb, in space group P2_13, lies 39 meV per atom below the crystal. That structure has a formation energy of −0.272 eV per atom and 24.1 Å³ per atom, and is listed with 12 atoms in its primitive cell. On its own mesh of k-points, that structure's gap is zero in r²SCAN+rVV10.", "The relaxed crystal is itself among the listed phases, one from Alexandria.", "No lower state came from starting with parallel spins.", "Its electrons could fill whole bands, but these overlap the next by at least 1.25 eV."], "on_the_method": {"known_error": "On compounds with a large volume per atom in our tests, it missed measured formation enthalpies by 0.06 eV per atom and volumes by 1.7% on average. Its competing phases and elements may have used any of our builds. Put on one zero, their energies agreed within 0.13 meV per atom in nine of ten, but about one magnetic run in fifty ended in another state."}}, "run_times": {"relaxation_and_ground_state": ["The learned potential PET-MAD, first guess at the structure, which DFT may not use (3 atoms): 9 s on 4 vCPUs (AMD EPYC).", "r²SCAN+rVV10 single point, 4 runs (3 atoms): from 4 s (432 k-points, light settings) to 6 s (432 k-points, spin-polarised, light settings) on 4 vCPUs (AMD EPYC), summing to 22 s.", "r²SCAN+rVV10 relaxation, 2 runs (3 atoms, 4 steps): 7 s (8×8×8 k-mesh) and 13 s (14×14×14 k-mesh) on 4 vCPUs (AMD EPYC).", "r²SCAN+rVV10 single point with band energies (3 atoms, 9×9×9 k-mesh, bands at 108 k-points): 8 s on 4 vCPUs (AMD EPYC).", "r²SCAN+rVV10 single point with density of states (3 atoms, 12×12×12 k-mesh): 12 s on 4 vCPUs (AMD EPYC).", "r²SCAN+rVV10+SOC single point with density of states (3 atoms, 12×12×12 k-mesh): 10 s on 16 vCPUs (AMD EPYC).", "Together these used 7.4 vCPU-minutes."]}}